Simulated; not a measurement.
{"formula": "CsInNpCl6", "space_group": "P312", "property": "magnetic ground state among collinear orders", "method": {"name": "r²SCAN+rVV10", "program": "dft", "known_error": "On compounds of Ce, Yb and the actinides in our tests, it told rightly whether a magnet has a net moment or is an antiferromagnet in 29 of 41, and gave moments to 30 of 43 that have no magnetic order."}, "notes": ["The moments are spins alone, and a site's is that within a sphere whose radius is about 0.4 of its atom's shortest bond.", "The values with spin–orbit coupling rest on a further run, with no atom moved and the spins started along c. All the others leave it out. A small change in an actinide's spin doesn't show that the coupling matters little.", "A partly filled 5f shell has several states in r²SCAN, and a calculation can end in one that is up to 0.1 eV per atom above the lowest, with another gap and another ranking of the magnetic orders.", "The moments on neptunium are the spins alone, without the orbital moment, which opposes the spin and is usually as large or larger. The real moments on neptunium, and their order, may be quite different, or they may vanish.", "r²SCAN puts the filled 5f levels of neptunium too high and the empty ones too low, so the real gap may be much wider than r²SCAN's, as it was by 1.5 to 2 eV in our tests of three dioxides."], "caution": "Some of these results are doubtful; see the notes after them.", "structure": {"cell": {"a": 7.78, "c": 6.444}, "sites": [["Cs", "1a", 0, 0, 0], ["In", "1d", "1/3", "2/3", 0.5], ["Np", "1f", "2/3", "1/3", 0.5], ["Cl", "6l", 0.4005, 0.0468, 0.7299]], "relaxed_in": "r²SCAN+rVV10", "starting_structure": "a calculated one from the Alexandria database"}, "values": {"magnetic_order": "ferromagnetic", "kind_of_order_is_decided_in_this_method": false, "net_moment_μB_per_formula_unit": 3.0, "magnetisation_T": 0.1, "site_moments_μB": {"Np": 2.88}, "with_spin_orbit": {"sizes_of_spin_moments_μB": {"Np": 2.73}, "net_spin_moment_μB_per_formula_unit": 2.87}, "without_it_on_the_same_k_points": {"sizes_of_spin_moments_μB": {"Np": 2.88}, "net_spin_moment_μB_per_formula_unit": 3.0}}, "ground_state": {"method": "r²SCAN+rVV10", "program": "dft", "energy_above_hull_meV_per_atom": 151}, "notes_on_the_results": {"notes": ["The lowest orders that were compared lie within 1 meV per magnetic atom of each other, so in this method the crystal would order only below about 10 K, if at all, unless other pairs of spins couple more strongly.", "The magnetic order is undecided, since the lowest states are too close to rank with confidence. One of them has opposed spins and no net moment, and the values are for another.", "This is the lowest state found from nine collinear starts. With the full k-points, and relaxed only where that promised a gain, the best other state, in which the share of Np–Np pairs that are opposed is all at 6.44 Å and none at 7.78 Å, lies within 0.1 meV per Np of it. The gap depends on the order: in r²SCAN+rVV10 and on the same k-points, another state, with opposed spins and no net moment, has a gap that is 0.07 eV wider."]}}